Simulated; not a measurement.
{"formula": "Gd3Ni6Ga2", "space_group": "Im-3m", "property": "Bader charges", "method": {"name": "r²SCAN, with Bader's analysis of the density", "program": "our DFT code", "known_error": "In our tests on over 100 crystals, our DFT code's and VASP's mean charges of an element differed by 0.01 e in the median, and by about 0.3 e at most, in perchlorates, where our DFT code's match a calculation with all the electrons."}, "notes": ["A Bader charge is not an oxidation state: in a salt it's usually smaller, and in an alloy it also counts how the atoms share the space.", "Our own script averages the atoms' charges, and gives any maximum of the density on a bond between two like atoms of a non-metal or metalloid to those atoms.", "Electrons between the atoms, as in an electride, count as an atom's unless the density has a maximum there.", "The remaining notes are on the crystal's structure and ground state.", "r²SCAN can choose the wrong magnetic order in a metal."], "caution": "The crystal's structure or ground state is in some doubt; see the notes after the results.", "values": {"mean_charges_e": {"Gd": 1.24, "Ni": -0.53, "Ga": -0.28}, "mean_basin_volumes_Å3": {"Gd": 18.9, "Ni": 14.1, "Ga": 16.8}}, "structure": {"cell": {"a": 8.884}, "sites": [["Gd", "12e", 0.2927, 0, 0], ["Ni", "24h", 0, 0.3348, 0.3348], ["Ga", "8c", 0.25, 0.25, 0.25]], "relaxed_in": "r²SCAN", "starting_structure": "a calculated one from the Materials Project"}, "ground_state": {"method": "r²SCAN", "program": "our DFT code", "energy_above_hull_meV_per_atom": 0, "magnetic_order": "ferromagnetic", "kind_of_order_is_decided_in_this_method": false}, "notes_on_the_results": {"notes": ["The remaining notes are on the crystal's structure and ground state.", "The magnetic order is undecided, since the lowest states are too close to rank with confidence."]}, "run_times": {"this_property": ["Our DFT code, r²SCAN single point with Bader charges (22 atoms, 256 k-points, spin-polarised): 57 s on 16 vCPUs (AMD EPYC)."]}}